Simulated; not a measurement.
{"formula": "Cs2K5O2Br3", "space_group": "I4/mmm", "property": "band gap under pressure", "method": {"name": "r²SCAN+rVV10, from cells of slightly less and more volume with the shape and atoms relaxed, at 0 K", "program": "dft", "known_error": "In our tests of r²SCAN on nine mostly stiff crystals without moments, the gap's dE/d ln V was on average 1.0 eV from the measured one and its dE/dP 7 meV per GPa, though a soft crystal's error per GPa can be many times that."}, "notes": ["The remaining notes are on the crystal's structure and ground state.", "The gap in r²SCAN+rVV10 is typically 20 to 30% too narrow, by our tests."], "caution": "Some of these results are doubtful; see the notes after them.", "values": {"gap_slope_with_pressure_meV_per_GPa": 68.7, "gap_slope_with_log_volume_eV": -1.27, "least_direct_gap_slope_with_log_volume_eV": -1.27, "hydrostatic_bulk_modulus_GPa": 18.4}, "structure": {"cell": {"a": 5.203, "c": 27.815}, "sites": [["Cs", "4e", 0, 0, 0.191], ["K", "2a", 0, 0, 0], ["K", "8g", 0, 0.5, 0.0909], ["O", "4e", 0, 0, 0.0933], ["Br", "2b", 0, 0, 0.5], ["Br", "4e", 0, 0, 0.3284]], "relaxed_in": "r²SCAN+rVV10", "starting_structure": "a calculated one from the Alexandria database"}, "ground_state": {"method": "r²SCAN+rVV10", "program": "dft", "energy_above_hull_meV_per_atom": 0, "band_gap_eV": 1.53, "magnetic_order": "none"}, "notes_on_the_results": {"notes": ["With 2% less and more volume (steps of 0.02 in ln V), and the shape and atoms relaxed, the pressure changes by +0.39 and −0.35 GPa, which is a bulk modulus of 18.4 GPa. Each 1% of volume changes a by 0.29% and c by 0.42%.", "The r²SCAN+rVV10 gap changes by +27 meV when squeezed and by −24 meV when stretched, so dE/d ln V is −1.27 eV and dE/dP is 68.7 meV per GPa.", "The gap stays direct, so the least direct gap has nearly the same slope.", "Its elastic constants didn't settle whether the structure is mechanically stable, and these results are for it with its symmetry kept."]}, "run_times": {"this_property": ["r²SCAN+rVV10 relaxation in a fixed cell, 5 runs (12 atoms, 100 k-points): from 8 s (1 step) to 15 s (5 steps) on 16 vCPUs (Intel Xeon), summing to 57 s.", "r²SCAN+rVV10 single point with band energies, 3 runs (12 atoms, 25 k-points): from 16 s (bands at 20 k-points) to 20 s (bands at 29 k-points) on 4 vCPUs (Intel Xeon), summing to 53 s.", "Together these used 19 vCPU-minutes."]}}